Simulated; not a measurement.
{"formula": "ScAsS3", "space_group": "Pnma", "property": "point defect", "of": {"defect": "Mg on Sc's site"}, "method": {"name": "r²SCAN+rVV10 supercell at one k-point, searched from several starting structures in PBEsol, corrected for its size, and set against HSE06's band edges", "program": "VASP 6.6.1, with our DFT code for the band edges and the permittivity, and pydefect 0.10.1 for the correction", "known_error": "Twenty-four acceptors' levels were 0.26 eV from measured ones on average, and mostly too deep; formation energies were 0.5 eV off for Schottky and Frenkel pairs, nearly all in halides, and a like calculation of neutral oxygen vacancies was 0.8 eV off."}, "notes": ["Charges from +1 to −1 were calculated, in a supercell of 60 atoms whose images lie 9.5 Å apart. There, at one mean-value k-point, away from Γ, VASP relaxed nine defect structures with PBEsol, and then, with r²SCAN+rVV10, the best at each charge that the defect held. A relaxation stops, often at its first step in the second functional, once it is predicted to gain under 4 meV more in the first or 8 meV in the second, and that gain is counted. One that runs out of steps may have up to 50 meV left. The size correction (after Kumagai and Oba) uses a static permittivity of 14 to 21 by axis.", "This Mg has no valence electron left to give once the defect's charge is −1, so at +1 the further holes are on the host's atoms. Only the nearest neighbours are listed, so longer bonds may be left out."], "caution": "Some of these results are doubtful; see the notes after them.", "values": {"host_band_gap_eV": 1.59, "stable_charges": [1, -1], "transition_levels": [{"charges": "+1/-1", "above_valence_band_eV": 0.43, "below_conduction_band_eV": 1.16}], "formation_energy_with_fermi_level_at_valence_band_top_eV": {"+1": 0.66, "-1": 1.52}, "formation_energy_with_fermi_level_in_mid_gap_eV": 0.72, "growth_for_these_energies": {"favours_the_defect": "most", "chemical_potentials_from_elements_at_0_K_eV": {"Mg": -3.44, "Sc": -5.54}, "in_equilibrium_with": ["the phases into which the crystal would decompose, in its place", "elemental S", "solid Sc₂S₃ from the Materials Project", "solid MgSc₂S₄ from the Materials Project"]}}, "structure": {"cell": {"a": 9.532, "b": 3.614, "c": 12.889}, "sites": [["Sc", "4c", 0.1503, 0.25, 0.0364], ["As", "4c", 0.0607, 0.25, 0.639], ["S", "4c", 0.1624, 0.25, 0.478], ["S", "4c", 0.304, 0.25, 0.2062], ["S", "4c", 0.4926, 0.25, 0.6183]], "relaxed_in": "r²SCAN+rVV10", "starting_structure": "a calculated one from the Alexandria database"}, "ground_state": {"method": "r²SCAN+rVV10", "program": "our DFT code", "energy_above_hull_meV_per_atom": 48, "magnetic_order": "none"}, "notes_on_the_results": {"notes": ["Aligned by the mean electrostatic potential, HSE06's valence-band top lies 0.30 eV below r²SCAN+rVV10's, and its conduction-band bottom 0.26 eV above r²SCAN+rVV10's, whose gap is 1.03 eV with the supercell's settings. Unless it is said below, a deep level stays put while those edges move, so its depth changes by that edge's shift.", "The level (+1/−1) takes more than one electron at once (negative U), and there the charge 0 lies 0.23 eV higher with its hole self-trapped (and its self-interaction taken out).", "At a charge of −1, it has 6 S at 2.51 to 2.68 Å, where Sc had 6 S at 2.50 to 2.65 Å. At a charge of +1, it has 6 S at 2.42 to 2.65 Å, where Sc had 6 S at 2.50 to 2.65 Å, and lies 0.5 Å off the site, and 2 S atoms have moved 0.7 Å towards the defect's site, and two S have formed a bond of 2.16 Å.", "These energies put the crystal 48 meV per atom above its competing phases of other formulas, so it is taken as level with them, which narrows the chemical potentials' range or fixes them.", "The following capture's numbers are only for information, and aren't settled, since one of its two states is never stable. At a charge of 0 the defect can capture an electron from the conduction-band bottom, which frees 1.39 eV. The atoms then move, by 2.1 amu^½ Å in mass-weighted distance, and give 0.34 eV to phonons, so the emission peaks at 1.06 eV. Of that relaxation, 0.10 eV is the correction for the cell's size, mostly for the ions' polarisation beyond it. The motion and its forces are only those within the cell. By the forces that set off that motion, the phonons' mean energy is 33 meV, and so the Huang–Rhys factor is 10. That makes the band 0.25 eV wide at half its height in the cold, and 0.33 eV at 300 K. The two states' parabolas cross 0.83 eV up, which is the classical barrier to capture without light. Any error in HSE06's gap passes into these energies. This capture is at the level (0/−1), 0.20 eV above the valence-band top and 1.39 eV below the conduction-band bottom. That isn't among the levels above, since the state at a charge of 0 misses being stable by 0.23 eV where it comes nearest. In that state the hole traps itself. 36% of its orbital is on one S, with 27% in all on three more S nearby. The first S's 2 bonds to Sc, of 2.47 Å, lengthen by 0.06 Å, and its bond to Mg, of 2.51 Å, lengthens by 0.20 Å.", "With the Fermi level at the valence-band top, the formation energy is 1.32 eV at a charge of 0. By these runs that charge is never stable.", "With the Fermi level less than 0.07 eV below the conduction-band bottom its energy is below zero, so it would form until it had pushed the Fermi level back.", "The remaining notes are on the crystal's structure and ground state.", "At its size, the gap in r²SCAN+rVV10 is typically 20 to 40% too narrow, by our tests, and can be under half the real one."]}, "run_times": {"this_property": ["Our DFT code, r²SCAN single point, 2 runs (20 atoms): 14 s (20 k-points) and 29 s (84 k-points) on 4 vCPUs (AMD EPYC).", "Our DFT code, r²SCAN single point with band energies (20 atoms, 20 k-points, bands at 66 k-points): 11 s on 16 vCPUs (AMD EPYC).", "Our DFT code, r²SCAN single point with band energies, 5 runs (20 atoms): from 13 s (20 k-points, bands at 5 k-points) to 19 s (20 k-points, bands at 14 k-points) on 4 vCPUs (AMD EPYC), summing to 83 s.", "Our DFT code, HSE06 single point with band energies (20 atoms, 48 k-points, bands at 2 k-points): 2.0 min on 32 vCPUs (AMD EPYC).", "Our DFT code, r²SCAN DFPT Γ-point phonons, permittivity and Born charges with their ground state (20 atoms, 60 k-points, further k-points of its own for the field's response): 2.6 min on 16 vCPUs (AMD EPYC).", "pydefect, finite-size charge corrections, 12 runs: 2 to 3 s each on 4 vCPUs, summing to 30 s.", "Its runs, timed or not, include those on the perfect crystal, and any on an element, but not those behind its hull of competing phases."]}}